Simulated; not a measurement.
{"formula": "Y8Si3Te3S", "space_group": "R-3m", "property": "electric field gradients and quadrupole couplings", "method": {"name": "r²SCAN+rVV10", "program": "dft", "known_error": "In our tests on 74 crystals, 83 quadrupole couplings of various elements lay typically 10% from the measured ones, and within 25% four times in five, though small ones can be far off."}, "notes": ["The gradients are for atoms at rest. Vzz is the tensor's principal value of largest size. A coupling is the size of eQVzz/h, for the isotope's tabulated quadrupole moment Q (Stone, IAEA, INDC(NDS)-0833, 2021). A site's number counts its element's sites in the structure's order.", "Spin–orbit coupling is left out, which can move the gradients at and beside Te. In our tests it moved some heavy elements' by next to nothing, and Bi's in Bi₂Se₃ by over half."], "caution": "Some of these results are doubtful; see the notes after them.", "values": {"sites": {"Y1": {"Vzz_1e21_V_per_m2": 0.52, "asymmetry": 0.0}, "Y2": {"Vzz_1e21_V_per_m2": 6.85, "asymmetry": 0.14}, "Si": {"Vzz_1e21_V_per_m2": 0.44, "asymmetry": 0.79}, "Te": {"Vzz_1e21_V_per_m2": -4.65, "asymmetry": 0.18}, "S": {"Vzz_1e21_V_per_m2": 0.17, "asymmetry": 0.0, "Vzz_axis": "along c", "isotope": "33S", "quadrupole_coupling_size_MHz": 0.286, "highest_NQR_line_MHz": 0.143}}}, "structure": {"cell": {"a": 8.305, "c": 20.83}, "sites": [["Y", "6c", 0, 0, 0.2397], ["Y", "18h", 0.1633, 0.8367, 0.0928], ["Si", "9d", 0.5, 0, 0.5], ["Te", "9e", 0.5, 0, 0], ["S", "3b", 0, 0, 0.5]], "relaxed_in": "r²SCAN+rVV10", "starting_structure": "a calculated one from the Alexandria database"}, "ground_state": {"method": "r²SCAN+rVV10", "program": "dft", "energy_above_hull_meV_per_atom": 86, "magnetic_order": "none"}, "notes_on_the_results": {"notes": ["By Löwdin's projections, S's p orbital along the axis of Vzz holds 1.61 electrons, and the two across it 1.59 each on average. These counts move charge from anions to cations, so they compare only between sites with like neighbours, and to about 0.03 electron. In our tests an imbalance of under 0.2 electron followed the gradient poorly.", "At Y1, Y2, Si and Te, a coarser mesh of k-points may change the gradient by up to a quarter, or by 0.04 × 10²¹ V/m² where it is small."]}, "run_times": {"this_property": ["r²SCAN+rVV10 single point with electric field gradients, 2 runs (15 atoms): 10 s (8×8×8 k-mesh) and 12 s (6×6×6 k-mesh) on 16 vCPUs (AMD EPYC).", "r²SCAN+rVV10 single point (15 atoms, 6×6×6 k-mesh): 20 s on 16 vCPUs (AMD EPYC).", "Together these used 11 vCPU-minutes."]}}